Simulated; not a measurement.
{"material": "AgTa₀.₂₅Nb₀.₇₅O₃/KTaO₃ on AgTa₀.₂₅Nb₀.₇₅O₃(001)", "family": "junctions of perovskite oxides", "design": {"substrate": "AgTa0.25Nb0.75O3", "face": "001", "first": "AgTa0.25Nb0.75O3", "second": "KTaO3"}, "junction": "AgTa₀.₂₅Nb₀.₇₅O₃/KTaO₃ on AgTa₀.₂₅Nb₀.₇₅O₃(001)", "structure": "perovskite", "substrate": "AgTa₀.₂₅Nb₀.₇₅O₃", "face": "(001)", "method": {"program": "dft", "version": "0.2.0 for most permittivities and relaxations of superlattices", "settings": "PAW at 520 eV. Each layer is relaxed in r²SCAN as a strained bulk crystal. Its band edges are those of a dielectric-dependent hybrid, which is PBE0 with its share of exact exchange set once to the inverse of the layer's electronic permittivity in r²SCAN. r²SCAN adds the shifts from a finer k-mesh and from spin–orbit coupling. The potentials at the atoms of an r²SCAN superlattice line up the two layers, whose middles are held while the interfaces relax, and the barriers are the mean of its two interfaces'."}, "check_against_measurements": {"summary": "The barrier for holes was compared with five measured junctions (Schafranek et al., 2011; Treske et al., 2015; Baniecki et al., 2017; Kim et al., 2019; Hoffmann et al., 2026), which are too few for a verdict. Two of the five are photoemission values that their authors think 0.3 and 0.4 eV too small, and two more junctions were left out since laboratories disagree. Its mean error was 0.58 eV in a value, more than the measured values' mean size of 0.34 eV, and 0.43 eV in a change between two junctions, which beats predicting no change (0.73 eV) only through one of the five. Two barriers calculated as 1.1 eV were measured as 0.16 and 0.30 eV, and one calculated as −0.54 eV as 0.15 eV. HSE06, which hadn't been chosen beforehand, did better on the same five, with 0.37 eV in a value and 0.16 eV in a change. The barrier for electrons did worse than predicting no change, with a mean error of 1.2 eV on six junctions, whose values were derived from valence offsets and gaps, or from tunnelling fits that their authors call underestimates (Kim et al., 2017 and 2019; Cho et al., 2021). Alloys and the gaps are unchecked.", "properties": {"barrier for holes": {"bar": "missed, with too few cases, an error in a change of 0.43 eV, against a bar of 0.35 and 0.73 for predicting no change, and an error in a value of 0.58 eV, against a bar of 0.17", "least_change_taken_as_resolved": "0.75 eV"}}, "failed": {"barrier for electrons": "an error in a change of 0.83 eV, against a bar of 0.13 and 0.27 for predicting no change"}}, "warnings": "An alloy is one small ordered cell, the interfaces are undoped, and the atoms don't vibrate. Whether a layer could be grown, or would relax its strain, separate or take another structure, is untested. Each bulk layer keeps a centre of inversion, so a ferroelectric is calculated unpolarised. The superlattice's free planes can polarise. In five junctions with a titanate, barring their moves in the plane changed the r²SCAN line-up by up to 0.05 eV. Relaxed in the DFT code's r²SCAN, eleven alloys' lattice constants lay from 0.1% below to 0.8% above the interpolated ones, so an alloy's strains can be out by that much. Two B cations in equal amounts are in rock-salt order, whose gap may be far from a random alloy's. The layers share an AO plane at one interface and a BO₂ plane at the other, and the barriers are the mean of the two. Those planes leave no charge even where the cations' valences differ, so any electron gas is left out.", "definitions": "The barrier for electrons is the second layer's conduction edge less the first's, and that for holes is the first's valence edge less the second's. Of the four methods, the last is the result, and the only one that the check against measurements speaks of. The substrate only sets the lattice in the plane. Strain is positive under tension, against a lattice that in an alloy is interpolated linearly between calculated ones.", "barriers_from_the_first_layer_into_the_second_eV": {"r²SCAN": {"electrons": 0.474, "holes": 0.522}, "HSE06": {"electrons": 0.529, "holes": 0.411}, "dielectric-dependent hybrid": {"electrons": 0.652, "holes": 0.775}, "that hybrid with spin–orbit coupling": {"electrons": 0.509, "holes": 0.856}}, "calculated_alignment": "straddling (type I)", "layers": [{"material": "AgTa₀.₂₅Nb₀.₇₅O₃", "is_an_ordered_model_of_an_alloy": true, "strains_along_the_cell_vectors_in_the_plane_percent": [0.0, 0.0], "principal_strains_in_the_plane_percent": [-0.0, -0.0], "strain_along_the_growth_percent": 0.06, "mean_bonds_A": {"Ta–O": 1.99, "Nb–O": 1.993}, "mean_B_O_B_angles_degrees": {"in the plane": 160.5, "across the plane": 161.5}, "electronic_permittivity_r2scan": 6.78, "share_of_exact_exchange": 0.148, "orbitals_of_the_edges_r2scan": {"valence": {"O 2p": 0.438, "Ag 4d": 0.557}, "conduction": {"Ta 5d": 0.03, "Nb 4d": 0.955, "Ag 4d": 0.011}}, "gap_eV": {"r²SCAN": 1.671, "HSE06": 2.686, "dielectric-dependent hybrid": 2.549, "that hybrid with spin–orbit coupling": 2.465}, "structure_before_relaxing_A": {"symbols": ["O", "O", "O", "O", "O", "O", "O", "O", "O", "O", "O", "O", "Ta", "Nb", "Nb", "Nb", "Ag", "Ag", "Ag", "Ag"], "cell": [[5.555, 0.0, 0.0], [0.0, 5.555, 0.0], [0.0, 0.0, 7.856]], "positions": [[1.249875, 1.527625, -0.196399], [4.027375, 1.249875, 0.196399], [1.527625, 4.305125, -0.196399], [4.305125, 4.027375, 0.196399], [0.277752, 0.0, 1.964], [2.499748, 2.7775, 1.964], [1.527625, 1.249875, 4.124399], [4.305125, 1.527625, 3.731601], [1.249875, 4.027375, 4.124399], [4.027375, 4.305125, 3.731601], [-0.277752, 0.0, 5.892], [3.055252, 2.7775, 5.892], [0.0, 0.0, 0.0], [2.7775, 2.7775, 0.0], [0.0, 0.0, 3.928], [2.7775, 2.7775, 3.928], [2.7775, 0.0, 1.964], [0.0, 2.7775, 1.964], [2.7775, 0.0, 5.892], [0.0, 2.7775, 5.892]]}, "structure_after_relaxing_A": {"symbols": ["O", "O", "O", "O", "O", "O", "O", "O", "O", "O", "O", "O", "Ta", "Nb", "Nb", "Nb", "Ag", "Ag", "Ag", "Ag"], "cell": [[5.555, 0.0, 0.0], [0.0, 5.555, 0.0], [-5e-06, 0.15061, 7.860706]], "positions": [[1.213693, 1.710335, 7.633322], [3.993797, 1.215977, 0.226633], [1.561198, 4.489632, 7.634073], [4.341302, 3.995275, 0.227385], [0.320089, 0.035947, 1.963858], [2.45669, 2.813454, 1.965225], [1.570655, 1.284262, 4.156753], [4.348366, 1.64356, 3.703544], [1.206629, 4.062049, 4.157162], [3.98434, 4.421348, 3.703953], [5.234906, 0.114663, 5.896848], [3.098305, 2.892155, 5.895482], [0.0, -0.0, -0.0], [2.7775, 2.7775, 0.0], [-3e-06, 0.075305, 3.930353], [2.777497, 2.852805, 3.930353], [2.769958, 0.038659, 1.967433], [0.010271, 2.816624, 1.968174], [2.785037, 0.111951, 5.893273], [-0.010276, 2.888985, 5.892532]]}}, {"material": "KTaO₃", "is_an_ordered_model_of_an_alloy": false, "strains_along_the_cell_vectors_in_the_plane_percent": [-1.56, -1.56], "principal_strains_in_the_plane_percent": [-1.56, -1.56], "strain_along_the_growth_percent": 0.58, "mean_bonds_A": {"Ta–O": 1.978}, "mean_B_O_B_angles_degrees": {"in the plane": 179.9, "across the plane": 180.0}, "electronic_permittivity_r2scan": 4.87, "share_of_exact_exchange": 0.205, "orbitals_of_the_edges_r2scan": {"valence": {"O 2p": 1.0}, "conduction": {"Ta 5d": 1.0}}, "gap_eV": {"r²SCAN": 2.668, "HSE06": 3.626, "dielectric-dependent hybrid": 3.976, "that hybrid with spin–orbit coupling": 3.83}, "structure_before_relaxing_A": {"symbols": ["O", "O", "O", "O", "O", "O", "O", "O", "O", "O", "O", "O", "Ta", "Ta", "Ta", "Ta", "K", "K", "K", "K"], "cell": [[5.555, 0.0, 0.0], [0.0, 5.555, 0.0], [0.0, 0.0, 8.055611]], "positions": [[1.249875, 1.527625, -0.201401], [4.027375, 1.249875, 0.201401], [1.527625, 4.305125, -0.201401], [4.305125, 4.027375, 0.201401], [0.277736, 0.0, 2.013903], [2.499764, 2.7775, 2.013903], [1.249875, 1.527625, 4.229206], [4.027375, 1.249875, 3.826405], [1.527625, 4.305125, 4.229206], [4.305125, 4.027375, 3.826405], [-0.277736, 0.0, 6.041708], [3.055236, 2.7775, 6.041708], [0.0, 0.0, 0.0], [2.7775, 2.7775, 0.0], [0.0, 0.0, 4.027805], [2.7775, 2.7775, 4.027805], [2.7775, 0.0, 2.013903], [0.0, 2.7775, 2.013903], [2.7775, 0.0, 6.041708], [0.0, 2.7775, 6.041708]]}, "structure_after_relaxing_A": {"symbols": ["O", "O", "O", "O", "O", "O", "O", "O", "O", "O", "O", "O", "Ta", "Ta", "Ta", "Ta", "K", "K", "K", "K"], "cell": [[5.555, 0.0, 0.0], [0.0, 5.555, 0.0], [0.0, 0.0, 8.026201]], "positions": [[1.387481, 1.39001, 8.025491], [4.164981, 1.38749, 0.00071], [1.390019, 4.16751, 8.025491], [4.167519, 4.16499, 0.00071], [0.000763, 3.4e-05, 2.00655], [2.776737, 2.777534, 2.00655], [1.387481, 1.39001, 4.013811], [4.164981, 1.38749, 4.01239], [1.390019, 4.16751, 4.013811], [4.167519, 4.16499, 4.01239], [5.554237, -3.4e-05, 6.019651], [2.778263, 2.777466, 6.019651], [-0.0, 0.0, 0.0], [2.7775, 2.7775, 0.0], [-0.0, 0.0, 4.0131], [2.7775, 2.7775, 4.0131], [2.777499, -9.8e-05, 2.00655], [1e-06, 2.777402, 2.00655], [2.777501, 9.8e-05, 6.019651], [-1e-06, 2.777598, 6.019651]]}}], "superlattice": {"thicknesses_A": {"AgTa₀.₂₅Nb₀.₇₅O₃": 21.6, "KTaO₃": 26.1}, "atoms_held": [1, 3, 6, 8, 11, 14, 17, 20, 23, 26, 29, 31, 34, 36, 39, 42, 45, 48, 51, 53, 56, 59, 63, 66, 70, 73, 76, 79, 82, 85, 89, 92, 95, 98, 102, 105, 108, 111, 115, 118], "structure_before_relaxing_A": {"symbols": ["O", "O", "O", "O", "O", "O", "O", "O", "O", "O", "O", "O", "O", "O", "O", "O", "O", "O", "O", "O", "O", "O", "O", "O", "O", "O", "O", "O", "O", "O", "O", "O", "O", "Ta", "Ta", "Ta", "Nb", "Nb", "Nb", "Nb", "Nb", "Nb", "Nb", "Nb", "Ag", "Ag", "Ag", "Ag", "Ag", "Ag", "Ag", "Ag", "Ag", "Ag", "Ag", "O", "O", "O", "O", "O", "O", "O", "O", "O", "O", "O", "O", "O", "O", "O", "O", "O", "O", "O", "O", "O", "O", "O", "O", "O", "O", "O", "O", "O", "O", "O", "O", "O", "O", "O", "O", "O", "O", "O", "Ta", "Ta", "Ta", "Ta", "Ta", "Ta", "Ta", "Ta", "Ta", "Ta", "Ta", "Ta", "Ta", "K", "K", "K", "K", "K", "K", "K", "K", "K", "K", "K", "K", "K"], "cell": [[5.555, 0.0, 0.0], [0.0, 5.555, 0.0], [-1.4e-05, 0.414178, 47.702095]], "positions": [[1.213684, 1.973903, 47.474711], [1.213693, 1.710335, 7.633322], [1.213688, 1.860945, 15.494028], [3.993792, 1.366587, 8.087339], [3.993787, 1.517197, 15.948045], [1.561189, 4.7532, 47.475462], [1.561198, 4.489632, 7.634073], [1.561193, 4.640242, 15.494779], [4.341297, 4.145885, 8.088091], [4.341292, 4.296495, 15.948797], [0.320089, 0.035947, 1.963858], [0.320084, 0.186557, 9.824564], [0.320079, 0.337167, 17.68527], [2.45669, 2.813454, 1.965225], [2.456685, 2.964064, 9.825931], [2.45668, 3.114674, 17.686637], [1.570655, 1.284262, 4.156753], [1.57065, 1.434872, 12.017459], [1.570645, 1.585482, 19.878165], [4.348366, 1.64356, 3.703544], [4.348361, 1.79417, 11.56425], [4.348356, 1.94478, 19.424956], [1.206629, 4.062049, 4.157162], [1.206624, 4.212659, 12.017868], [1.206619, 4.363269, 19.878574], [3.98434, 4.421348, 3.703953], [3.984335, 4.571958, 11.564659], [3.98433, 4.722568, 19.425365], [5.234906, 0.114663, 5.896848], [5.234901, 0.265273, 13.757554], [3.098305, 2.892155, 5.895482], [3.0983, 3.042765, 13.756188], [3.098295, 3.193375, 21.616894], [0.0, 0.0, -0.0], [5.554995, 0.15061, 7.860706], [5.55499, 0.30122, 15.721412], [2.777495, 2.92811, 7.860706], [2.77749, 3.07872, 15.721412], [5.554997, 0.075305, 3.930353], [5.554992, 0.225915, 11.791059], [5.554987, 0.376525, 19.651765], [2.777497, 2.852805, 3.930353], [2.777492, 3.003415, 11.791059], [2.777487, 3.154025, 19.651765], [2.769958, 0.038659, 1.967433], [2.769953, 0.189269, 9.828139], [2.769948, 0.339879, 17.688845], [0.010271, 2.816624, 1.968174], [0.010266, 2.967234, 9.82888], [0.010261, 3.117844, 17.689586], [2.785037, 0.111951, 5.893273], [2.785032, 0.262561, 13.753979], [5.544724, 2.888985, 5.892532], [5.544719, 3.039595, 13.753238], [5.544714, 3.190205, 21.613944], [1.387467, 1.804187, 23.622782], [1.387467, 1.804187, 31.648983], [1.387467, 1.804187, 39.675184], [4.164967, 1.801667, 23.624202], [4.164967, 1.801668, 31.650403], [4.164967, 1.801667, 39.676604], [4.164981, 1.38749, 0.00071], [1.390005, 4.581688, 23.622782], [1.390005, 4.581687, 31.648983], [1.390005, 4.581688, 39.675184], [4.167505, 4.579168, 23.624202], [4.167505, 4.579168, 31.650403], [4.167505, 4.579168, 39.676604], [4.167519, 4.16499, 0.00071], [0.000749, 0.414212, 25.630042], [0.000749, 0.414211, 33.656243], [0.000749, 0.414212, 41.682444], [2.776723, 3.191712, 25.630042], [2.776723, 3.191711, 33.656243], [2.776723, 3.191712, 41.682444], [1.387467, 1.804187, 27.637303], [1.387467, 1.804187, 35.663504], [1.387467, 1.804187, 43.689705], [4.164967, 1.801667, 27.635882], [4.164967, 1.801667, 35.662083], [4.164967, 1.801667, 43.688284], [1.390005, 4.581688, 27.637303], [1.390005, 4.581687, 35.663504], [1.390005, 4.581688, 43.689705], [4.167505, 4.579168, 27.635882], [4.167505, 4.579168, 35.662083], [4.167505, 4.579168, 43.688284], [5.554223, 0.414144, 21.616942], [5.554223, 0.414144, 29.643143], [5.554223, 0.414144, 37.669344], [5.554223, 0.414144, 45.695545], [2.778249, 3.191643, 29.643143], [2.778249, 3.191643, 37.669344], [2.778249, 3.191643, 45.695545], [5.554986, 0.414178, 23.623492], [5.554986, 0.414178, 31.649693], [5.554986, 0.414178, 39.675894], [2.777486, 3.191677, 23.623492], [2.777486, 3.191677, 31.649693], [2.777486, 3.191677, 39.675894], [2.7775, 2.7775, 0.0], [5.554986, 0.414178, 27.636592], [5.554986, 0.414178, 35.662793], [5.554986, 0.414178, 43.688994], [2.777486, 3.191677, 27.636592], [2.777486, 3.191677, 35.662793], [2.777486, 3.191677, 43.688994], [2.777485, 0.41408, 25.630042], [2.777485, 0.41408, 33.656243], [2.777485, 0.41408, 41.682444], [5.554987, 3.191579, 25.630042], [5.554987, 3.191579, 33.656243], [5.554987, 3.191579, 41.682444], [2.777487, 0.414276, 21.616942], [2.777487, 0.414276, 29.643143], [2.777487, 0.414276, 37.669344], [2.777487, 0.414276, 45.695545], [5.554985, 3.191775, 29.643143], [5.554985, 3.191776, 37.669344], [5.554985, 3.191776, 45.695545]]}, "structure_after_relaxing_A": {"symbols": ["O", "O", "O", "O", "O", "O", "O", "O", "O", "O", "O", "O", "O", "O", "O", "O", "O", "O", "O", "O", "O", "O", "O", "O", "O", "O", "O", "O", "O", "O", "O", "O", "O", "Ta", "Ta", "Ta", "Nb", "Nb", "Nb", "Nb", "Nb", "Nb", "Nb", "Nb", "Ag", "Ag", "Ag", "Ag", "Ag", "Ag", "Ag", "Ag", "Ag", "Ag", "Ag", "O", "O", "O", "O", "O", "O", "O", "O", "O", "O", "O", "O", "O", "O", "O", "O", "O", "O", "O", "O", "O", "O", "O", "O", "O", "O", "O", "O", "O", "O", "O", "O", "O", "O", "O", "O", "O", "O", "O", "Ta", "Ta", "Ta", "Ta", "Ta", "Ta", "Ta", "Ta", "Ta", "Ta", "Ta", "Ta", "Ta", "K", "K", "K", "K", "K", "K", "K", "K", "K", "K", "K", "K", "K"], "cell": [[5.555, 0.0, 0.0], [0.0, 5.555, 0.0], [-1.4e-05, 0.414178, 47.702095]], "positions": [[1.430531, 1.771551, 47.601163], [1.213693, 1.710335, 7.633322], [1.175419, 1.897911, 15.525332], [3.993792, 1.366587, 8.087339], [3.954984, 1.474593, 15.94232], [1.345945, 4.549118, 47.600596], [1.561198, 4.489632, 7.634073], [1.604709, 4.679235, 15.492577], [4.341297, 4.145885, 8.088091], [4.393648, 4.245227, 15.914924], [0.203911, -0.012063, 1.978174], [0.320084, 0.186557, 9.824564], [0.251902, 0.339739, 17.680961], [2.57228, 2.76652, 1.977178], [2.456685, 2.964064, 9.825931], [2.526904, 3.210968, 17.671764], [1.637037, 1.227338, 4.122799], [1.57065, 1.434872, 12.017459], [1.592322, 1.583408, 19.695097], [4.433962, 1.73464, 3.743357], [4.348361, 1.79417, 11.56425], [4.376549, 1.98748, 19.525915], [1.137449, 4.004346, 4.12459], [1.206624, 4.212659, 12.017868], [1.173928, 4.33869, 19.862824], [3.896278, 4.51229, 3.744507], [3.984335, 4.571958, 11.564659], [3.947777, 4.780522, 19.524542], [5.25078, 0.098878, 5.898253], [5.234901, 0.265273, 13.757554], [3.080436, 2.874843, 5.89597], [3.0983, 3.042765, 13.756188], [2.912849, 3.138389, 21.636636], [0.016064, 0.031285, -0.000122], [5.554995, 0.15061, 7.860706], [5.575475, 0.175252, 15.714726], [2.777495, 2.92811, 7.860706], [2.769111, 2.95243, 15.720665], [5.582896, 0.26504, 3.936822], [5.554992, 0.225915, 11.791059], [5.546491, 0.230952, 19.650945], [2.745693, 3.042612, 3.936285], [2.777492, 3.003415, 11.791059], [2.792204, 3.017217, 19.641286], [2.807808, 0.150527, 1.940848], [2.769953, 0.189269, 9.828139], [2.759789, 0.261563, 17.673509], [-0.031659, 2.927557, 1.940431], [0.010266, 2.967234, 9.82888], [0.020055, 3.041917, 17.691402], [2.804028, 0.15543, 5.920884], [2.785032, 0.262561, 13.753979], [5.523084, 2.931539, 5.920682], [5.544719, 3.039595, 13.753238], [5.572192, 3.088414, 21.664745], [1.393956, 1.780544, 23.6149], [1.387467, 1.804187, 31.648983], [1.388822, 1.805067, 39.671905], [4.162486, 1.775961, 23.702248], [4.164967, 1.801668, 31.650403], [4.166258, 1.805323, 39.679174], [4.205444, 1.438491, 0.072358], [1.378594, 4.547612, 23.57424], [1.390005, 4.581687, 31.648983], [1.388515, 4.582559, 39.671838], [4.158881, 4.57058, 23.660741], [4.167505, 4.579168, 31.650403], [4.166059, 4.582808, 39.679124], [4.126241, 4.215955, 0.071733], [0.031272, 0.389562, 25.634532], [0.000749, 0.414211, 33.656243], [0.010916, 0.418572, 41.681773], [2.757596, 3.190889, 25.635651], [2.776723, 3.191711, 33.656243], [2.766242, 3.196277, 41.681742], [1.39114, 1.793796, 27.644673], [1.387467, 1.804187, 35.663504], [1.38723, 1.81086, 43.706217], [4.169264, 1.792945, 27.626643], [4.164967, 1.801667, 35.662083], [4.164264, 1.807881, 43.668268], [1.392018, 4.571153, 27.653608], [1.390005, 4.581687, 35.663504], [1.389825, 4.588398, 43.706477], [4.169578, 4.57083, 27.634997], [4.167505, 4.579168, 35.662083], [4.16778, 4.585343, 43.668591], [5.475785, 0.479618, 21.634353], [5.552191, 0.411199, 29.644574], [5.554223, 0.414144, 37.669344], [5.503945, 0.423898, 45.69394], [2.783789, 3.184714, 29.644857], [2.778249, 3.191643, 37.669344], [2.82792, 3.200939, 45.693812], [5.552086, 0.380897, 23.631318], [5.554986, 0.414178, 31.649693], [5.555626, 0.416619, 39.676077], [2.790001, 3.152856, 23.628773], [2.777486, 3.191677, 31.649693], [2.776684, 3.194133, 39.675913], [2.761126, 2.808938, -0.000602], [5.559396, 0.401569, 27.641048], [5.554986, 0.414178, 35.662793], [5.552067, 0.422015, 43.688632], [2.779022, 3.180422, 27.639351], [2.777486, 3.191677, 35.662793], [2.779824, 3.199515, 43.688297], [2.778973, 0.394744, 25.640932], [2.777485, 0.41408, 33.656243], [2.777177, 0.419018, 41.681468], [5.55909, 3.172836, 25.633613], [5.554987, 3.191579, 33.656243], [5.554964, 3.196515, 41.681462], [2.767979, 0.332485, 21.669862], [2.779444, 0.408948, 29.645382], [2.777487, 0.414276, 37.669344], [2.780218, 0.424504, 45.688699], [5.5563, 3.186104, 29.645128], [5.554985, 3.191776, 37.669344], [5.551576, 3.20194, 45.688676]]}}, "run_times": ["r²SCAN relaxation of a strained layer in the DFT code, 4 runs (20 atoms): 52 to 66 s each on 16 vCPUs (Intel Xeon).", "r²SCAN bands and permittivity of a strained layer in the DFT code, 2 runs (20 atoms): 68 to 183 s each on 16 vCPUs (AMD EPYC, Intel Xeon).", "r²SCAN, HSE06, dielectric-dependent hybrid and spin–orbit levels of a strained layer in the DFT code, 2 runs (20 atoms): 152 to 186 s each on 16 vCPUs (AMD EPYC).", "r²SCAN relaxation of the superlattice (120 atoms): 404 s on 16 vCPUs (Intel Xeon)."]}